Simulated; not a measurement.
{"formula": "MgZr3Fe8", "space_group": "R3m", "property": "plasma frequency and Fermi velocity", "method": {"name": "r²SCAN", "program": "The DFT code and BoltzTraP2 26.3.1", "known_error": "In our tests on 28 metals, its plasma frequencies missed the measured ones by 13% in the median and were mostly too high, most of all in the magnets Fe and FeSn, at 1.7 and 2.6 times the measured."}, "notes": ["BoltzTraP2 interpolated the bands from 826 irreducible k-points. The sums over the Fermi surface are at 300 K, without spin–orbit coupling. The plasma frequency is Drude's, unscreened. All electrons are taken to have one mean free path λ, which isn't calculated. Correlations that make electrons heavier are left out.", "These are the figures of the magnetic order that is given, and can change much with that order.", "The remaining notes are on the crystal's structure and ground state.", "r²SCAN puts the magnetic metals Cr, Fe and Co too low in energy beside many of their compounds, so one that has been made can seem unstable, most of all where that element is among its competing phases.", "r²SCAN can give a metal moments that are too large, or that the real one lacks, and can choose the wrong order."], "values": {"plasma_frequency_eV": 2.55, "rms_fermi_velocity_1e5_m_per_s": 2.84, "resistivity_times_mean_free_path_1e-16_ohm_m2": 25.3, "lowest_plasma_frequency_eV": 2.38, "highest_plasma_frequency_eV": 2.63, "resistivity_times_mean_free_path_along_best_axis_1e-16_ohm_m2": 23.8, "resistivity_times_mean_free_path_along_worst_axis_1e-16_ohm_m2": 28.8, "spin_polarisation_of_current_percent": 47}, "structure": {"cell": {"a": 4.983, "c": 24.427}, "sites": [["Mg", "3a", 0, 0, 0], ["Zr", "3a", 0, 0, 0.123], ["Zr", "3a", 0, 0, 0.5007], ["Zr", "3a", 0, 0, 0.6276], ["Fe", "3a", 0, 0, 0.3135], ["Fe", "3a", 0, 0, 0.8134], ["Fe", "9b", 0.1657, 0.8343, 0.3966], ["Fe", "9b", 0.1667, 0.8333, 0.8967]], "relaxed_in": "r²SCAN", "starting_structure": "a calculated one from the Alexandria database"}, "ground_state": {"method": "r²SCAN", "program": "dft", "energy_above_hull_meV_per_atom": 27, "magnetic_order": "ferrimagnetic"}, "notes_on_the_results": {"notes": ["The plasma frequency is 2.63 eV in the ab plane and 2.38 along c, with a root mean square of 2.55.", "The resistivity times λ is 23.8 × 10⁻¹⁶ Ω m² in the ab plane and 28.8 along c, with a harmonic mean of 25.3.", "The mean plasma frequency is 2.19 eV for the majority spin and 1.31 eV for the minority spin, which add in squares. In these sums the two spins have 0.23 and 0.22 states per eV and atom, with root-mean-square velocities of 3.43 and 2.07 × 10⁵ m/s. With one relaxation time, the current's spin polarisation is 47%, in favour of the majority spin."]}, "run_times": {"this_property": ["r²SCAN single point with band energies, 8 runs (12 atoms, 512 k-points, spin-polarised): from 24 s (bands at 58 k-points) to 75 s (bands at 320 k-points) on 16 vCPUs (AMD EPYC), summing to 7.9 min.", "BoltzTraP2, band interpolation and Boltzmann transport, 4 runs (12 atoms, 18 bands): from 5 s (58 irreducible k-points) to 10 s (826 irreducible k-points) on 4 vCPUs (AMD EPYC), summing to 27 s.", "Together these used 2.1 vCPU-hours."]}}